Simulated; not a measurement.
{"formula": "Bi2MgO4", "space_group": "P4_2/mbc", "property": "electric field gradients and quadrupole couplings", "method": {"name": "r²SCAN", "program": "dft", "known_error": "In our tests on 74 crystals, 83 quadrupole couplings of various elements lay typically 10% from the measured ones, and within 25% four times in five, though small ones can be far off."}, "notes": ["The gradients are for atoms at rest. Vzz is the tensor's principal value of largest size. A coupling is the size of eQVzz/h, for the isotope's tabulated quadrupole moment Q (Stone, IAEA, INDC(NDS)-0833, 2021, and for Bi arXiv:2503.19488). A site's number counts its element's sites in the structure's order. The gradients are calculated with harder PAW data than usual, which can change the gradients at elements other than Bi by about a tenth.", "Spin–orbit coupling is left out, which can move the gradients at and beside Bi. In our tests it moved some heavy elements' by next to nothing, and Bi's in Bi₂Se₃ by over half.", "The remaining notes are on the crystal's structure and ground state.", "With spin–orbit coupling a gap in r²SCAN is usually too narrow, so it needn't be nearer the real one than the gap without."], "caution": "The crystal's structure or ground state is in some doubt; see the notes after the results.", "structure": {"cell": {"a": 8.553, "c": 6.183}, "sites": [["Bi", "8h", 0.1612, 0.1697, 0], ["Mg", "4d", 0, 0.5, 0.25], ["O", "8g", 0.173, 0.673, 0.25], ["O", "8h", 0.1392, 0.4085, 0]], "relaxed_in": "r²SCAN", "starting_structure": "a guess, made by putting other elements into another crystal's structure, and relaxing or resizing it with learned potentials"}, "values": {"sites": {"Bi": {"Vzz_1e21_V_per_m2": -65.4, "asymmetry": 0.12, "Vzz_axis": "at right angles to c", "isotope": "209Bi", "quadrupole_coupling_size_MHz": 668, "highest_NQR_line_MHz": 111}, "Mg": {"Vzz_1e21_V_per_m2": -0.49, "asymmetry": 0.42, "isotope": "25Mg", "quadrupole_coupling_size_MHz": 2.35, "highest_NQR_line_MHz": 0.683}, "O1": {"Vzz_1e21_V_per_m2": 8.36, "asymmetry": 0.52, "isotope": "17O", "quadrupole_coupling_size_MHz": 5.17, "highest_NQR_line_MHz": 1.48}, "O2": {"Vzz_1e21_V_per_m2": 7.43, "asymmetry": 0.02, "isotope": "17O", "quadrupole_coupling_size_MHz": 4.6, "highest_NQR_line_MHz": 1.38}}}, "ground_state": {"method": "r²SCAN", "program": "dft", "energy_above_hull_meV_per_atom": 10, "magnetic_order": "none"}, "notes_on_the_results": {"notes": ["Among the atoms of Bi, Vzz lies along 4 different directions.", "By Löwdin's projections, Bi's p orbital along the axis of Vzz holds 0.79 electrons, and the two across it 0.55 each on average. These counts move charge from anions to cations, so they compare only between sites with like neighbours, and to about 0.03 electron. In our tests such counts followed large changes of a gradient, but not always those of about 10%.", "The remaining notes are on the crystal's structure and ground state.", "Learned potentials relaxed some other structures of this formula and put them higher, and DFT didn't calculate them, so one may still be lower.", "Without spin–orbit coupling, a wide gap in r²SCAN of an oxide of Bi is typically within about 10% of the measured edge of absorption."]}, "run_times": {"this_property": ["r²SCAN single point with electric field gradients (28 atoms, 90 k-points, 800 eV cutoff): 67 s on 4 vCPUs (AMD EPYC).", "r²SCAN single point (28 atoms, 90 k-points): 39 s on 4 vCPUs (AMD EPYC).", "Together these used 7.1 vCPU-minutes."]}}